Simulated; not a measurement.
{"formula": "Tb4Fe3B6", "space_group": "C2/m", "property": "surface energy and work function", "of": {"face": "(1 1 0)", "terminations": ["half a plane of Tb, with 2 B at 0.26 Å and Tb at 0.52 Å beneath it as cut", "half a plane of Tb, with Tb at 1.00 Å, 2 B at 1.27 Å and Fe at 1.45 Å beneath it as cut"]}, "method": {"name": "r²SCAN on a slab", "program": "our DFT code", "known_error": "In our r²SCAN tests on four faces of Fe and Ni, work functions were 0.25 to 1.0 eV too low, and Fe's mean surface energy matched measurement; other magnets' are untested."}, "notes": ["The slab was started in the crystal's magnetic order, and no other was tried at the face.", "The surface stress is rough: in our test on one face of a metal, it went from 0.8 to 1.9 N/m with the mesh and the thickness.", "The moments are sizes, for each element's outermost atoms, however deep those lie. Each is within a sphere whose radius is about 0.4 of its atom's shortest bond, so a change in that bond at the face changes the value by that alone.", "The cut leaves half of one plane on each side, and a face that ends in a whole plane can have very different values.", "The cut breaks 17.8 Tb–B (2.64 to 2.66 Å), 16.5 Tb–Fe (3.15 to 3.31 Å), 10.2 Tb–Tb (3.08 to 3.54 Å), 5.1 B–B (1.77 to 1.78 Å) and 5.1 Fe–B (2.17 to 2.18 Å) bonds per nm², for the two new faces together.", "The slab's two sides differ, so its energy and stress are their means, and any pair of numbers is in the order of the terminations.", "The slab is bare and stoichiometric. A learned potential (PET-OMat) chose its cut and starting positions, from which r²SCAN relaxed it, with its middle held. A reconstruction may have been missed, and no other thickness was tried.", "The remaining notes are on the crystal's structure and ground state.", "Tb is calculated as trivalent, with its 4f electrons held in the core, so their moment and levels are left out. Its PAW file is pslibrary's, regenerated with an added f projector that was set by agreement with VASP.", "r²SCAN puts the magnetic metals Cr, Fe and Co too low in energy beside many of their compounds, so one that has been made can seem unstable, most of all where that element is among its competing phases.", "r²SCAN can give a metal moments that are too large, or that the real one lacks, and can choose the wrong order."], "structure": {"cell": {"a": 9.282, "b": 5.335, "c": 7.558, "beta": 105.34}, "sites": [["Tb", "4i", 0.2253, 0, 0.77], ["Tb", "4i", 0.4433, 0, 0.2313], ["Fe", "2a", 0, 0, 0], ["Fe", "4i", 0.1277, 0, 0.3322], ["B", "4h", 0, 0.1678, 0.5], ["B", "8j", 0.1668, 0.3339, 0.5012]], "relaxed_in": "r²SCAN", "starting_structure": "a calculated one from the Materials Project", "slab": {"atoms": 78, "thickness_A": 13.7, "surface_cell": {"a": 8.2, "b": 10.21, "gamma": 109.9}}}, "values": {"mean_surface_energy_J_per_m2": 1.92, "work_function_eV": [2.88, 2.66], "mean_tensile_surface_stress_averaged_over_directions_N_per_m": 1.9, "outer_atoms_move_out_from_slab_middle_A": [{"Tb": 0.06}, {"Tb": 0.06}], "moment_within_spheres_of_topmost_atoms_μB": [{"Fe": 2.08}, {"Fe": 2.43}], "their_moment_within_spheres_in_the_crystal_μB": [{"Fe": 1.85}, {"Fe": 1.85}]}, "ground_state": {"method": "r²SCAN", "program": "our DFT code", "energy_above_hull_meV_per_atom": 70, "magnetic_order_without_4f_moments": "antiferromagnetic"}, "notes_on_the_results": {"notes": ["Another cut of this face gives 1.85 J/m², as the mean of its two sides.", "Another cut of this face gives 1.94 J/m².", "The remaining notes are on the crystal's structure and ground state.", "The crystal's relaxation began in space group R-3m with 13 atoms in the primitive cell, and didn't keep that symmetry."]}, "run_times": {"this_property": ["The learned potential PET-OMat, first guess at the structure, which DFT may not use (26 atoms): 10 s on 4 vCPUs (AMD EPYC).", "The learned potential PET-OMat, screening and relaxations of candidate slabs, 4 runs: from 73 s (at most 96 atoms, 1 face) to 2.9 min (at most 165 atoms, 7 faces) on 16 vCPUs, summing to 8.7 min.", "Our DFT code, r²SCAN relaxation in a fixed cell, 6 runs (spin-polarised, cell with vacuum): from 2.3 min (52 atoms, 28 k-points, 5 steps) to 41 min (78 atoms, 20 k-points, 14 steps) on 16 vCPUs, summing to 97 min.", "Our DFT code, r²SCAN single point, 9 runs (spin-polarised): from 3.3 min (26 atoms, 594 k-points) to 56 min (78 atoms, 44 k-points, cell with vacuum) on 16 vCPUs, summing to 2.4 h.", "Together these used 67 vCPU-hours.", "These runs were for 6 cuts of its faces together."]}}